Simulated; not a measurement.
{"formula": "SnO2", "space_group": "P4_2/mnm", "property": "point defect", "of": {"defect": "F on O's site"}, "method": {"name": "DD-RSH-CAM supercell at one k-point, with the atoms held where r²SCAN left them after a search in PBEsol, and corrected for its size", "program": "VASP 6.6.1, with our DFT code for the band gap and the permittivities, and pydefect 0.10.1 for the correction", "known_error": "Seventeen donors' levels were 0.19 eV from measured ones on average, but the six deeper than 0.1 eV were 0.4 off and the worst 1.7."}, "notes": ["Charges from +1 to −1 were calculated, in a supercell of 72 atoms whose images lie 9.5 Å apart. There, at one mean-value k-point, away from Γ, VASP relaxed eight defect structures with PBEsol, and then, with r²SCAN, the best at each charge that the defect held. A relaxation stops, often at its first step in the second functional, once it is predicted to gain under 4 meV more in the first or 8 meV in the second, and that gain is counted. One that runs out of steps may have up to 50 meV left. The size correction (after Kumagai and Oba) uses a static permittivity of 9.6 to 11.9 by axis.", "Only the nearest neighbours are listed, so longer bonds may be left out.", "The remaining notes are on the crystal's structure and ground state.", "The gap of an oxide of Zn, Cd, In or tetravalent Sn in r²SCAN is often half the real one."], "caution": "Some of these results are doubtful; see the notes after them.", "values": {"host_band_gap_eV": 4.14, "stable_charges": [1, 0], "further_charges_may_be_stable": true, "transition_levels": [{"charges": "+1/0", "above_valence_band_eV": 4.11, "below_conduction_band_eV": 0.03, "kind": "shallow donor"}]}, "structure": {"cell": {"a": 4.76, "c": 3.201}, "sites": [["Sn", "2a", 0, 0, 0], ["O", "4f", 0.3059, 0.3059, 0]], "relaxed_in": "r²SCAN", "starting_structure": "a calculated one from the Materials Project"}, "ground_state": {"method": "r²SCAN", "program": "our DFT code", "energy_above_hull_meV_per_atom": 0, "magnetic_order": "none"}, "notes_on_the_results": {"notes": ["VASP then ran DD-RSH-CAM on two of the defect's structures and on the perfect cell, with the atoms held. Those are the states that were stable in r²SCAN or might become so, and the hybrid hasn't tested any other charge. The valence-band top is the perfect cell's highest level, moved by r²SCAN's step from its k-point to the true top, and the gap of 4.1 eV is DD-RSH-CAM's by our DFT code. These values leave out spin–orbit coupling, which hardly changes the ground state's gap. DD-RSH-CAM's share of exact exchange falls from 100% at short range to 24% at long range, which is the inverse of the crystal's electronic permittivity, and is half way between at 0.3 Å.", "As the Fermi level rises through the gap, the defect's charge goes from +1 to 0. (+1/0) is shallow: no deeper state of its electron was found, and a hydrogen-like model with a calculated band mass of 0.22 free-electron masses binds it by roughly 0.025 eV. No negative state was found to be stable in the gap.", "Counting from the valence-band top, the study from r²SCAN's energies, in HSE06's gap of 2.8 eV, has (+1/0) shallow, about 0.025 eV from the conduction-band bottom by a hydrogen-like model.", "At a charge of +1, it has 3 Sn at 2.19 Å and 1 O at 2.59 Å, where O had 3 Sn at 2.06 Å and 1 O at 2.61 Å.", "In DD-RSH-CAM some of the charge is in a band at a charge of 0, so that state is left out.", "At a charge of −1 the extra electrons spread widely from each of the search's usual starting structures that settled in PBEsol, whose conduction band lies too low. So four distorted starting structures were relaxed again at a k-point where that band lies 1.65 eV higher. None gave a settled structure with those electrons localised in the gap. A DX centre isn't ruled out.", "These further numbers aren't settled. A state at a charge of 0 isn't counted, since some of the charge is in a band. If it is counted, then by DD-RSH-CAM's own states, at +1 and 0, (+1/0) lies 0.36 eV inside the conduction band. The energy of so spread an electron depends on the cell. At its one k-point, the perfect crystal's lowest empty level lies 1.06 eV above the conduction-band bottom, and the electron gains up to 0.45 eV by exchange with itself.", "A shallow level's depth isn't the hybrid's own, since the model takes its mass and permittivity from the study in r²SCAN. In our tests on nine oxides of Zn, Cd or main-group metals, DD-RSH-CAM's gap was always wider than the measured one, by 0.7 eV on average. So this gap may be too wide, and levels may lie nearer one edge or both than is given.", "The remaining notes are on the crystal's structure and ground state.", "The crystal's relaxation began in space group Pnnm with 6 atoms in the primitive cell, and ended within 0.03 Å of the higher symmetry of space group P4_2/mnm."]}, "run_times": {"this_property": ["Our DFT code, r²SCAN DFPT permittivity and Born charges with their ground state (6 atoms, 192 k-points, further k-points of its own for the field's response): 25 s on 4 vCPUs (AMD EPYC).", "Our DFT code, RPA@r²SCAN dielectric matrix at one q-point with its ground state (6 atoms, 8 k-points, 651 empty bands, 150 eV screening cutoff): 7 s on 4 vCPUs (AMD EPYC).", "Our DFT code, DD-RSH-CAM single point (6 atoms, 175 k-points): 11 s on 16 vCPUs (AMD EPYC).", "Our DFT code, r²SCAN single point (6 atoms, 175 k-points): 5 s on 4 vCPUs (AMD EPYC).", "Our DFT code, HSE06 single point (6 atoms, 175 k-points): 10 s on 16 vCPUs (AMD EPYC).", "Our DFT code, r²SCAN single point with band energies (6 atoms, 250 k-points, bands at 4 k-points): 5 s on 4 vCPUs (AMD EPYC).", "Our DFT code, r²SCAN DFPT Γ-point phonons, permittivity and Born charges with their ground state (6 atoms, 192 k-points, further k-points of its own for the field's response): 42 s on 4 vCPUs (AMD EPYC).", "pydefect, finite-size charge corrections, 8 runs: 2 to 3 s each on 4 vCPUs (AMD EPYC), summing to 19 s.", "Its runs, timed or not, include those on the perfect crystal, and the semilocal search for the defect's structures."]}}